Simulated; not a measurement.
{"formula": "GdI3", "space_group": "R-3", "property": "refractive index and optical absorption", "method": {"name": "r²SCAN+rVV10 by independent particles, moved to HSE06's gap, without excitons, local fields, phonons or spin–orbit coupling", "program": "dft", "known_error": "We have no test on magnets, and in our tests on 54 other crystals with direct gaps over 1.2 eV, it missed the refractive index measured below the gap by 3% on average."}, "notes": ["In a magnet one shift for all transitions is crude, and those within an ion's own shell, which colour many such crystals, are missing. Local fields would lower the index and the absorption most for light polarised perpendicular to its layers. In our tests on four layered semiconductors, that index less the one within the layers was 0.2 to 0.6 too high, so a large birefringence may be half the real one, and a small one many times too small or of the wrong sign. If p, d or f levels of I form a band edge, spin–orbit coupling mixes them, which can brighten a weak or forbidden transition, though not one that parity forbids. r²SCAN+rVV10 misplaces the f levels of Gd, so the transitions from or to them are unreliable.", "Spin–orbit coupling, which is left out, narrows the band gap by an estimated 0.49 eV, and may move the onsets by as much. A solar cell's efficiency could be far from this one.", "The onsets share the error of HSE06's gap. In our tests on 150 semiconductors to which it gave 1 to 4 eV, HSE06 missed the measured gap by 0.3 eV on average, and was up to about 1 eV too narrow in ionic ones.", "The remaining notes are on the crystal's structure and ground state.", "The gap of a halide in r²SCAN+rVV10 is typically 25 to 35% too narrow, by our tests.", "With spin–orbit coupling a gap in r²SCAN+rVV10 is usually too narrow, so it needn't be nearer the real one than the gap without.", "r²SCAN+rVV10 can choose the wrong magnetic order, or give one to a crystal that really has none."], "values": {"refractive_index_at_long_wavelengths": 2.02, "electronic_permittivity": 4.09, "refractive_index_at_589_nm": 2.09, "refractive_index_at_589_nm_by_polarisation": {"across c": 2.1, "along c": 2.07}, "birefringence_at_long_wavelengths": 0.025, "birefringence_at_589_nm": 0.032, "abbe_number": 21, "onset_of_direct_absorption_at_1_per_μm_eV": 4.07, "onset_above_band_gap_eV": 0.41, "onset_of_direct_absorption_at_10_per_μm_eV": 4.24, "direct_absorption_at_589_nm_per_μm": 0, "efficiency_of_an_ideal_solar_cell_0.5_μm_thick_by_direct_absorption_percent": 0.0}, "structure": {"cell": {"a": 7.559, "c": 20.842}, "sites": [["Gd", "6c", 0, 0, 0.1663], ["I", "18f", 0.0009, 0.3419, 0.4153]], "relaxed_in": "r²SCAN+rVV10", "starting_structure": "a calculated one, made by putting other elements into a structure from the Materials Project or the Crystallography Open Database and relaxing it with the learned potential PET-OMat"}, "ground_state": {"method": "r²SCAN+rVV10", "program": "dft", "energy_above_hull_meV_per_atom": 0, "magnetic_order": "antiferromagnetic"}, "notes_on_the_results": {"notes": ["Every transition is moved up by 1.36 eV, which makes the least direct gap 3.92 eV, as in HSE06. The band gap in HSE06 is 3.66 eV, and without phonons nothing is absorbed between the two.", "The transition across r²SCAN+rVV10's least direct gap, at Γ, is weak: its Kane energy 2|p|²/m is 0.02 eV, as a mean over polarisations (0.00 across c and 0.05 along c). That is summed over the 2 transitions within about 0.03 eV of the lowest. The first transition at that point whose mean Kane energy is 1 eV or more lies 1.21 eV higher.", "The polarisations' onsets lie close together: their spread, from where one reaches 1 per μm to where all do, is 0.02 eV.", "Up to 11 eV, the mean ε₂, smoothed by 0.1 eV, has 6 peaks, of which the lowest in energy and the most prominent are 1.1 at 4.3 eV, 6.6 at 5.2 eV, 4.3 at 6.3 eV and 6.3 at 9.1 eV."]}, "run_times": {"this_property": ["HSE06 single point with band energies (8 atoms, 25 k-points, bands at 3 k-points, spin-polarised): 47 s on 16 vCPUs (AMD EPYC).", "r²SCAN+rVV10 single point with independent-particle optics (8 atoms, 5×5×5 k-mesh, 151 bands, k·p interpolation between the k-points, spin-polarised): 33 s on 16 vCPUs (AMD EPYC).", "r²SCAN+rVV10 single point with independent-particle optics (8 atoms, 5×5×5 k-mesh, 1 k-point for the optics, 47 empty bands, spin-polarised): 1.7 min on 16 vCPUs (Intel Xeon).", "Together these used 49 vCPU-minutes."]}}